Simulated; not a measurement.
{"material": "amorphous Si₀.₇Zr₀.₃O₁.₄₅N₀.₃₆ on InP", "family": "amorphous insulators on silicon, germanium and other cubic channels", "design": {"channel": "InP", "host": "Si", "guest": "Zr", "share": 0.3, "nitrogen": 0.2}, "what": "one periodic stack of amorphous Si₀.₇Zr₀.₃O₁.₄₅N₀.₃₆ and InP(001), with two interfaces", "formula": "In48Zr17N22O91P40Si39", "method": "A stack is periodic, with two abrupt interfaces on InP(001), and has no native oxide, interlayer, hydrogen or fixed charge. Both of the channel's faces end in In. The insulator has just enough extra anions to take the electrons of the faces' cut bonds. The insulator was melted and quenched between the faces by the learned potential PET-MAD, with every mass set to 25 u, under restraints that keep the channel whole, its back bonds free of anions, the anions apart and the film unpolarised. Then r²SCAN relaxed it for up to about eight steps at one k-point, with the channel's inner planes held, and lined up the two sides by the potentials at their atoms. The insulator's edges are medians over 6 cells of the glass alone, which PET-MAD quenched and r²SCAN relaxed. They are from PBE0 with 1/ε∞ of exact exchange, in one snapshot of PET-MAD's zero-point and 300 K vibrations. The channel's edges are HSE06's at r²SCAN's lattice, with the valence edge raised as spin–orbit coupling raises r²SCAN's. The code is our DFT code, but for the channel's lattice and spin–orbit shift and the glass's ε∞, which are VASP's.", "check_against_measurements": {"summary": "This method failed its check, against internal photoemission from one group on 12 channels and photoemission from seven groups on silicon. Between channels, a change in the insulator's conduction edge over the channel's valence edge was 0.68 eV off (root mean square), where 0.5 was allowed and predicting no change gives 0.70. A change of insulator was 0.69 eV off for electrons, against 0.64, and 0.87 for holes, against 0.92. Without silica, both were about twice as far off as predicting no change. Against internal photoemission, the conduction edges of insulators other than silica lay 0.5 eV too low on silicon, on average, and 0.5 eV too high on germanium. Barriers for holes were 0.7 eV too high on average, and Al₂O₃'s and HfO₂'s on silicon 0.9 to 2.3 eV too high. Nine of the alloy channels weren't compared, SiGe among them. The channel's gap, which the barrier for electrons subtracts, is unchecked, as are the density, the permittivity and the bonds.", "properties": {}}, "caveats": ["The potential feels no long-range field, and it sets where the ions near the interface end up, and so the interface's dipole. Melting eight pairs again in r²SCAN moved their mean barriers by up to 0.7 eV, and the standard errors leave that out.", "A stack has a gap if r²SCAN gives it over 0.3 eV at its one k-point. The others are averaged in, and the mean is unsound if they are the majority.", "By our own rule, a cell is partly crystallised if its cations' strongest Bragg peak is over half a perfect crystal's. Glassy ones have 0.15 to 0.4 of it, and some lie between.", "The hybrid's gaps of these glasses can miss those of real films by about 2 eV either way. Silica's is 9.9 eV against a measured 8.9 (Afanas'ev and Stesmans, 2000)."], "this_stack": {"electron_barrier_ev": 3.573, "hole_barrier_ev": 1.586, "r2scan_gap_at_one_k_point_ev": 0.944}, "mean_of_all_stacks": {"electron_barrier_ev": 3.283, "hole_barrier_ev": 1.877, "percent_with_a_gap": 70.0}, "partly_crystallised": false, "strongest_bragg_peak_of_the_cations": 0.248, "mean_atom_of_the_channel_faces": {"bonds_to_insulator_anions": 2.188, "bonds_to_insulator_cations": 0.25, "bonds_along_the_face": 0.0, "share_with_under_four_bonds": 0.0}, "largest_force_left_ev_angstrom": 0.124, "quench_ps": 13.8, "structure_from_learned_potential": {"lattice_angstrom": [[11.81, 0.0, 0.0], [0.0, 11.81, 0.0], [0.0, 0.0, 34.17]], "sites_fractional": [["In", 0.039, 0.0505, 0.4262], ["In", 0.2522, 0.2832, 0.433], ["In", 0.015, 0.4984, 0.4418], ["In", 0.2441, 0.7401, 0.4232], ["In", 0.4943, 0.9976, 0.4234], ["In", 0.7255, 0.2339, 0.4393], ["In", 0.4947, 0.5, 0.428], ["In", 0.7125, 0.7304, 0.4268], ["P", 0.1178, 0.3853, 0.388], ["P", 0.3626, 0.1329, 0.3904], ["P", 0.1246, 0.8834, 0.3874], ["P", 0.3753, 0.6215, 0.382], ["P", 0.6266, 0.3699, 0.389], ["P", 0.8716, 0.1371, 0.3916], ["P", 0.6267, 0.8772, 0.3827], ["P", 0.8749, 0.6177, 0.397], ["In", 0.998, 0.2531, 0.3456], ["In", 0.2526, 0.0014, 0.3442], ["In", 0.9951, 0.7485, 0.3476], ["In", 0.2469, 0.4977, 0.3431], ["In", 0.4987, 0.2515, 0.3461], ["In", 0.7592, 0.0077, 0.345], ["In", 0.4988, 0.7492, 0.3425], ["In", 0.7505, 0.4961, 0.347], ["P", 0.125, 0.125, 0.3024], ["P", 0.375, 0.375, 0.3024], ["P", 0.125, 0.625, 0.3024], ["P", 0.375, 0.875, 0.3024], ["P", 0.625, 0.125, 0.3024], ["P", 0.875, 0.375, 0.3024], ["P", 0.625, 0.625, 0.3024], ["P", 0.875, 0.875, 0.3024], ["In", 0.0, 0.0, 0.2592], ["In", 0.25, 0.25, 0.2592], ["In", 0.0, 0.5, 0.2592], ["In", 0.25, 0.75, 0.2592], ["In", 0.5, 0.0, 0.2592], ["In", 0.75, 0.25, 0.2592], ["In", 0.5, 0.5, 0.2592], ["In", 0.75, 0.75, 0.2592], ["P", 0.125, 0.375, 0.216], ["P", 0.375, 0.125, 0.216], ["P", 0.125, 0.875, 0.216], ["P", 0.375, 0.625, 0.216], ["P", 0.625, 0.375, 0.216], ["P", 0.875, 0.125, 0.216], ["P", 0.625, 0.875, 0.216], ["P", 0.875, 0.625, 0.216], ["In", 0.0, 0.25, 0.1728], ["In", 0.25, 0.0, 0.1728], ["In", 0.0, 0.75, 0.1728], ["In", 0.25, 0.5, 0.1728], ["In", 0.5, 0.25, 0.1728], ["In", 0.75, 0.0, 0.1728], ["In", 0.5, 0.75, 0.1728], ["In", 0.75, 0.5, 0.1728], ["P", 0.125, 0.125, 0.1296], ["P", 0.375, 0.375, 0.1296], ["P", 0.125, 0.625, 0.1296], ["P", 0.375, 0.875, 0.1296], ["P", 0.625, 0.125, 0.1296], ["P", 0.875, 0.375, 0.1296], ["P", 0.625, 0.625, 0.1296], ["P", 0.875, 0.875, 0.1296], ["In", 0.009, 0.9891, 0.0891], ["In", 0.2613, 0.2435, 0.0873], ["In", 0.0051, 0.4962, 0.09], ["In", 0.2622, 0.746, 0.0848], ["In", 0.5062, 0.9934, 0.0843], ["In", 0.7498, 0.2428, 0.0866], ["In", 0.4986, 0.5018, 0.0832], ["In", 0.7488, 0.7472, 0.0871], ["P", 0.1407, 0.3825, 0.0497], ["P", 0.3783, 0.1182, 0.0403], ["P", 0.133, 0.8741, 0.0428], ["P", 0.3897, 0.6385, 0.0359], ["P", 0.6139, 0.3541, 0.0423], ["P", 0.8815, 0.1083, 0.0465], ["P", 0.632, 0.8658, 0.0396], ["P", 0.8775, 0.6163, 0.0478], ["In", 0.0192, 0.2435, 0.0168], ["In", 0.2253, 0.0258, 0.9992], ["In", 0.0146, 0.731, 0.0071], ["In", 0.241, 0.5127, 0.0006], ["In", 0.4745, 0.2482, 0.9904], ["In", 0.7946, 0.9599, 0.0029], ["In", 0.5282, 0.7583, 0.9824], ["In", 0.7819, 0.4549, 0.0151], ["O", 0.6767, 0.1538, 0.9605], ["Zr", 0.4127, 0.9354, 0.6068], ["Si", 0.2029, 0.1025, 0.6049], ["O", 0.5493, 0.912, 0.7274], ["Si", 0.3644, 0.3869, 0.7561], ["Si", 0.995, 0.1441, 0.6492], ["N", 0.1346, 0.6191, 0.4618], ["O", 0.6119, 0.8734, 0.4819], ["O", 0.1325, 0.8481, 0.8486], ["Zr", 0.8031, 0.3944, 0.5282], ["O", 0.3035, 0.0385, 0.6285], ["O", 0.9587, 0.3752, 0.4854], ["N", 0.248, 0.6183, 0.5432], ["N", 0.3462, 0.5934, 0.938], ["Zr", 0.1116, 0.2447, 0.9228], ["Si", 0.5566, 0.511, 0.8799], ["O", 0.4212, 0.3485, 0.7146], ["O", 0.5215, 0.4376, 0.8431], ["N", 0.9043, 0.1508, 0.5073], ["O", 0.264, 0.2023, 0.9022], ["Zr", 0.0345, 0.5584, 0.9213], ["O", 0.7451, 0.9457, 0.9439], ["Zr", 0.7996, 0.1111, 0.5712], ["Zr", 0.9018, 0.1826, 0.8601], ["O", 0.0533, 0.2813, 0.8642], ["O", 0.4315, 0.2228, 0.5144], ["O", 0.0705, 0.2706, 0.5399], ["O", 0.9568, 0.8492, 0.8028], ["O", 0.3798, 0.7201, 0.727], ["Si", 0.3639, 0.9163, 0.9206], ["O", 0.8017, 0.9447, 0.6082], ["Si", 0.5272, 0.2615, 0.7112], ["O", 0.1267, 0.0052, 0.5847], ["Si", 0.3286, 0.5093, 0.564], ["O", 0.7774, 0.3543, 0.6358], ["Si", 0.7285, 0.6452, 0.6527], ["O", 0.8634, 0.6169, 0.9294], ["Zr", 0.795, 0.2622, 0.943], ["N", 0.724, 0.5039, 0.7725], ["O", 0.1591, 0.824, 0.5434], ["Zr", 0.3757, 0.8765, 0.8251], ["O", 0.7205, 0.3548, 0.4799], ["O", 0.6646, 0.1279, 0.608], ["N", 0.4943, 0.6418, 0.8773], ["O", 0.8095, 0.1913, 0.7447], ["Zr", 0.835, 0.9259, 0.6785], ["N", 0.5528, 0.6644, 0.7641], ["Si", 0.733, 0.5613, 0.934], ["O", 0.0567, 0.2078, 0.7631], ["Si", 0.4053, 0.4692, 0.9438], ["O", 0.3545, 0.6413, 0.474], ["O", 0.6308, 0.0809, 0.4568], ["O", 0.7405, 0.4377, 0.9545], ["O", 0.1032, 0.4048, 0.9349], ["O", 0.3986, 0.9784, 0.7809], ["O", 0.003, 0.4989, 0.8671], ["O", 0.2416, 0.63, 0.8682], ["Si", 0.7444, 0.629, 0.5806], ["O", 0.3088, 0.7998, 0.6009], ["O", 0.0915, 0.5951, 0.9786], ["Si", 0.2762, 0.7601, 0.5574], ["O", 0.7711, 0.2611, 0.8877], ["O", 0.7266, 0.0625, 0.678], ["O", 0.2428, 0.3294, 0.7549], ["O", 0.3896, 0.7984, 0.5328], ["Si", 0.6876, 0.9882, 0.488], ["O", 0.4719, 0.6686, 0.6603], ["O", 0.47, 0.155, 0.9332], ["N", 0.3614, 0.3826, 0.9774], ["O", 0.9969, 0.0364, 0.8491], ["O", 0.7299, 0.5413, 0.5444], ["Si", 0.0116, 0.3924, 0.8381], ["Si", 0.4057, 0.1692, 0.558], ["O", 0.9923, 0.8188, 0.5984], ["O", 0.8166, 0.9555, 0.4741], ["N", 0.8375, 0.4103, 0.7122], ["Si", 0.3593, 0.6604, 0.8943], ["N", 0.5779, 0.22, 0.6658], ["O", 0.086, 0.7178, 0.9105], ["N", 0.9348, 0.9395, 0.545], ["O", 0.7971, 0.7486, 0.5634], ["Si", 0.1808, 0.7537, 0.8793], ["Si", 0.8346, 0.8583, 0.7784], ["O", 0.9103, 0.4172, 0.5753], ["N", 0.2633, 0.1849, 0.5691], ["O", 0.0659, 0.4078, 0.7236], ["N", 0.3975, 0.3738, 0.4535], ["Si", 0.3884, 0.156, 0.8941], ["O", 0.5781, 0.6471, 0.4547], ["Zr", 0.7631, 0.2567, 0.6891], ["Si", 0.11, 0.3344, 0.7608], ["Si", 0.7132, 0.4794, 0.7224], ["Zr", 0.6059, 0.0267, 0.9237], ["O", 0.0972, 0.2035, 0.461], ["O", 0.3522, 0.7275, 0.8027], ["O", 0.6723, 0.6645, 0.8299], ["O", 0.631, 0.2734, 0.8137], ["N", 0.4915, 0.8951, 0.9425], ["O", 0.9839, 0.4397, 0.6505], ["O", 0.4517, 0.2228, 0.8593], ["Si", 0.0636, 0.8976, 0.567], ["O", 0.437, 0.0357, 0.5614], ["O", 0.5353, 0.9761, 0.6446], ["O", 0.7779, 0.7347, 0.7677], ["Si", 0.5968, 0.7374, 0.8597], ["O", 0.8914, 0.3316, 0.9895], ["Si", 0.1985, 0.3018, 0.5509], ["O", 0.5489, 0.4555, 0.6289], ["N", 0.6317, 0.6605, 0.6104], ["O", 0.392, 0.8579, 0.4452], ["Si", 0.0101, 0.2456, 0.4971], ["Zr", 0.8258, 0.8032, 0.9219], ["O", 0.7964, 0.1251, 0.8188], ["O", 0.9236, 0.8518, 0.8805], ["O", 0.3858, 0.0155, 0.8836], ["O", 0.0891, 0.41, 0.8003], ["Si", 0.6964, 0.031, 0.8227], ["O", 0.2364, 0.4127, 0.5768], ["Zr", 0.7565, 0.3235, 0.7813], ["Zr", 0.5389, 0.7412, 0.7091], ["N", 0.9527, 0.2367, 0.6851], ["Si", 0.8781, 0.4466, 0.6197], ["O", 0.129, 0.1632, 0.9768], ["Si", 0.3871, 0.3485, 0.501], ["Zr", 0.6123, 0.3106, 0.6102], ["Si", 0.4092, 0.6523, 0.7668], ["O", 0.7253, 0.2781, 0.5611], ["O", 0.5996, 0.0494, 0.7905], ["O", 0.8998, 0.8306, 0.9769], ["O", 0.6503, 0.0358, 0.8683], ["O", 0.5273, 0.8438, 0.8415], ["O", 0.9168, 0.1521, 0.6102], ["Si", 0.8662, 0.8562, 0.5803], ["O", 0.7527, 0.9091, 0.8133], ["O", 0.038, 0.9704, 0.4778], ["O", 0.1246, 0.1731, 0.6346], ["Si", 0.5124, 0.5886, 0.6249], ["N", 0.8596, 0.9406, 0.7386], ["O", 0.6951, 0.0296, 0.5321], ["O", 0.5104, 0.4338, 0.9171], ["Si", 0.6159, 0.0851, 0.6502], ["O", 0.6638, 0.6509, 0.9608], ["O", 0.3641, 0.521, 0.7659], ["N", 0.9789, 0.0241, 0.6766], ["O", 0.6823, 0.7813, 0.893], ["N", 0.3174, 0.804, 0.8918], ["Si", 0.9659, 0.3812, 0.6931], ["O", 0.4262, 0.3167, 0.7904], ["O", 0.8916, 0.3368, 0.8224], ["O", 0.2596, 0.9576, 0.9465], ["Si", 0.9249, 0.0066, 0.5007], ["Si", 0.9987, 0.9012, 0.8442], ["O", 0.7658, 0.7729, 0.6664], ["O", 0.945, 0.1827, 0.9232], ["Si", 0.5072, 0.3088, 0.8273], ["O", 0.4737, 0.2508, 0.5867], ["N", 0.8237, 0.5807, 0.6206], ["O", 0.499, 0.1386, 0.7322], ["N", 0.6424, 0.3408, 0.7266], ["Si", 0.5133, 0.0167, 0.7553], ["N", 0.673, 0.5883, 0.6937], ["Zr", 0.4763, 0.7687, 0.4839], ["O", 0.4168, 0.4509, 0.5321], ["O", 0.6884, 0.531, 0.8904], ["Si", 0.6838, 0.6393, 0.7831], ["Si", 0.2354, 0.6126, 0.4942], ["O", 0.2476, 0.3358, 0.5069], ["Zr", 0.9511, 0.1029, 0.733], ["O", 0.4024, 0.5767, 0.5952]]}, "structure_after_r2scan": {"lattice_angstrom": [[11.81, 0.0, 0.0], [0.0, 11.81, 0.0], [0.0, 0.0, 34.17]], "sites_fractional": [["In", 0.0437, 0.0477, 0.4258], ["In", 0.2493, 0.29, 0.4326], ["In", 0.9992, 0.4966, 0.4403], ["In", 0.2232, 0.72, 0.4214], ["In", 0.5018, 0.0156, 0.4242], ["In", 0.763, 0.2101, 0.4529], ["In", 0.5033, 0.4947, 0.4278], ["In", 0.6993, 0.7371, 0.4334], ["P", 0.114, 0.39, 0.3875], ["P", 0.3634, 0.141, 0.39], ["P", 0.1269, 0.8811, 0.3871], ["P", 0.3757, 0.6203, 0.3838], ["P", 0.6388, 0.3632, 0.3922], ["P", 0.875, 0.134, 0.3917], ["P", 0.6237, 0.88, 0.3842], ["P", 0.8618, 0.6241, 0.3986], ["In", 0.9984, 0.2535, 0.3457], ["In", 0.2568, 0.0035, 0.3447], ["In", 0.991, 0.7474, 0.3483], ["In", 0.2485, 0.4988, 0.3432], ["In", 0.505, 0.2585, 0.3471], ["In", 0.7577, 0.0054, 0.3457], ["In", 0.4987, 0.7506, 0.3436], ["In", 0.7464, 0.4951, 0.3481], ["P", 0.125, 0.125, 0.3024], ["P", 0.375, 0.375, 0.3024], ["P", 0.125, 0.625, 0.3024], ["P", 0.375, 0.875, 0.3024], ["P", 0.625, 0.125, 0.3024], ["P", 0.875, 0.375, 0.3024], ["P", 0.625, 0.625, 0.3024], ["P", 0.875, 0.875, 0.3024], ["In", 0.0, 0.0, 0.2592], ["In", 0.25, 0.25, 0.2592], ["In", 0.0, 0.5, 0.2592], ["In", 0.25, 0.75, 0.2592], ["In", 0.5, 0.0, 0.2592], ["In", 0.75, 0.25, 0.2592], ["In", 0.5, 0.5, 0.2592], ["In", 0.75, 0.75, 0.2592], ["P", 0.125, 0.375, 0.216], ["P", 0.375, 0.125, 0.216], ["P", 0.125, 0.875, 0.216], ["P", 0.375, 0.625, 0.216], ["P", 0.625, 0.375, 0.216], ["P", 0.875, 0.125, 0.216], ["P", 0.625, 0.875, 0.216], ["P", 0.875, 0.625, 0.216], ["In", 0.0, 0.25, 0.1728], ["In", 0.25, 0.0, 0.1728], ["In", 0.0, 0.75, 0.1728], ["In", 0.25, 0.5, 0.1728], ["In", 0.5, 0.25, 0.1728], ["In", 0.75, 0.0, 0.1728], ["In", 0.5, 0.75, 0.1728], ["In", 0.75, 0.5, 0.1728], ["P", 0.125, 0.125, 0.1296], ["P", 0.375, 0.375, 0.1296], ["P", 0.125, 0.625, 0.1296], ["P", 0.375, 0.875, 0.1296], ["P", 0.625, 0.125, 0.1296], ["P", 0.875, 0.375, 0.1296], ["P", 0.625, 0.625, 0.1296], ["P", 0.875, 0.875, 0.1296], ["In", 0.0074, 0.9905, 0.0885], ["In", 0.2633, 0.2414, 0.0875], ["In", 0.0023, 0.4987, 0.09], ["In", 0.2595, 0.7473, 0.0854], ["In", 0.5069, 0.9922, 0.0829], ["In", 0.7478, 0.2444, 0.0861], ["In", 0.4965, 0.5037, 0.0836], ["In", 0.7452, 0.7498, 0.0859], ["P", 0.1358, 0.3769, 0.0514], ["P", 0.3833, 0.1244, 0.0389], ["P", 0.1352, 0.8789, 0.0423], ["P", 0.3844, 0.6383, 0.0383], ["P", 0.6138, 0.3596, 0.042], ["P", 0.8769, 0.1071, 0.0459], ["P", 0.6224, 0.8588, 0.0369], ["P", 0.8781, 0.6198, 0.0471], ["In", 0.0165, 0.2403, 0.016], ["In", 0.2296, 0.0308, 0.9986], ["In", 0.0169, 0.7352, 0.0066], ["In", 0.2389, 0.5058, 0.0051], ["In", 0.4831, 0.2553, 0.9883], ["In", 0.786, 0.9587, 0.003], ["In", 0.5127, 0.7481, 0.9762], ["In", 0.7821, 0.459, 0.0139], ["O", 0.6717, 0.1578, 0.9636], ["Zr", 0.413, 0.9358, 0.6053], ["Si", 0.2036, 0.1064, 0.6056], ["O", 0.5515, 0.9161, 0.7271], ["Si", 0.3647, 0.3893, 0.7564], ["Si", 0.9933, 0.1474, 0.6497], ["N", 0.1201, 0.6102, 0.4628], ["O", 0.636, 0.8481, 0.4839], ["O", 0.1317, 0.8421, 0.8497], ["Zr", 0.799, 0.3996, 0.5298], ["O", 0.3077, 0.0438, 0.6274], ["O", 0.953, 0.3752, 0.4849], ["N", 0.2434, 0.6258, 0.545], ["N", 0.3836, 0.6279, 0.9432], ["Zr", 0.1147, 0.2492, 0.9227], ["Si", 0.5592, 0.5171, 0.8777], ["O", 0.417, 0.3508, 0.7142], ["O", 0.5256, 0.4422, 0.8413], ["N", 0.8983, 0.1518, 0.5], ["O", 0.268, 0.2117, 0.9019], ["Zr", 0.0351, 0.5605, 0.9231], ["O", 0.7485, 0.9547, 0.9428], ["Zr", 0.7953, 0.1097, 0.5737], ["Zr", 0.9034, 0.1813, 0.861], ["O", 0.0544, 0.284, 0.8648], ["O", 0.4288, 0.2298, 0.5146], ["O", 0.0649, 0.2656, 0.5382], ["O", 0.9573, 0.8541, 0.8036], ["O", 0.3796, 0.7222, 0.7284], ["Si", 0.3644, 0.9267, 0.9197], ["O", 0.8025, 0.9485, 0.6081], ["Si", 0.5254, 0.2662, 0.7114], ["O", 0.1269, 0.0089, 0.5856], ["Si", 0.321, 0.5129, 0.5644], ["O", 0.7756, 0.3562, 0.636], ["Si", 0.7245, 0.65, 0.6527], ["O", 0.8626, 0.6179, 0.9301], ["Zr", 0.7947, 0.2603, 0.9442], ["N", 0.7255, 0.5095, 0.7722], ["O", 0.1616, 0.829, 0.5432], ["Zr", 0.3759, 0.8806, 0.824], ["O", 0.7202, 0.3529, 0.4809], ["O", 0.66, 0.1287, 0.6083], ["N", 0.4999, 0.6486, 0.8742], ["O", 0.8078, 0.1955, 0.7449], ["Zr", 0.8327, 0.929, 0.6802], ["N", 0.554, 0.671, 0.7651], ["Si", 0.7331, 0.5602, 0.933], ["O", 0.0525, 0.2153, 0.7645], ["Si", 0.4195, 0.4923, 0.9473], ["O", 0.3158, 0.6985, 0.4759], ["O", 0.642, 0.0679, 0.4605], ["O", 0.7408, 0.4359, 0.9532], ["O", 0.1077, 0.4086, 0.9365], ["O", 0.4006, 0.9827, 0.7802], ["O", 0.004, 0.501, 0.8689], ["O", 0.251, 0.6287, 0.8752], ["Si", 0.7413, 0.6346, 0.5809], ["O", 0.2957, 0.8074, 0.6051], ["O", 0.0959, 0.5961, 0.9801], ["Si", 0.2754, 0.7651, 0.5613], ["O", 0.7682, 0.2503, 0.8893], ["O", 0.7239, 0.0658, 0.6781], ["O", 0.2422, 0.3335, 0.758], ["O", 0.3972, 0.8045, 0.5414], ["Si", 0.6983, 0.9706, 0.4897], ["O", 0.4689, 0.6747, 0.66], ["O", 0.4725, 0.1631, 0.9322], ["N", 0.3719, 0.3998, 0.9785], ["O", 0.0035, 0.0359, 0.8521], ["O", 0.7259, 0.5469, 0.5444], ["Si", 0.0102, 0.3951, 0.8392], ["Si", 0.4032, 0.1747, 0.5581], ["O", 0.9934, 0.8221, 0.598], ["O", 0.8272, 0.9471, 0.4737], ["N", 0.8365, 0.4128, 0.7135], ["Si", 0.3726, 0.6738, 0.8954], ["N", 0.5757, 0.2231, 0.6659], ["O", 0.0905, 0.7195, 0.9131], ["N", 0.9381, 0.9451, 0.5452], ["O", 0.7981, 0.7525, 0.5636], ["Si", 0.1853, 0.7542, 0.8815], ["Si", 0.8356, 0.8615, 0.7789], ["O", 0.9084, 0.4207, 0.5757], ["N", 0.2602, 0.1887, 0.5689], ["O", 0.0662, 0.4115, 0.7236], ["N", 0.3908, 0.3829, 0.4536], ["Si", 0.3915, 0.1646, 0.893], ["O", 0.5573, 0.6501, 0.4564], ["Zr", 0.7608, 0.2587, 0.6895], ["Si", 0.1086, 0.3405, 0.7615], ["Si", 0.7119, 0.4842, 0.7221], ["Zr", 0.6059, 0.0312, 0.9233], ["O", 0.0951, 0.2075, 0.4588], ["O", 0.3518, 0.7292, 0.8039], ["O", 0.6813, 0.6723, 0.8294], ["O", 0.6388, 0.277, 0.8134], ["N", 0.4904, 0.9029, 0.9422], ["O", 0.9802, 0.444, 0.6511], ["O", 0.456, 0.2299, 0.8583], ["Si", 0.0659, 0.9017, 0.5673], ["O", 0.4367, 0.0418, 0.5607], ["O", 0.5325, 0.9779, 0.6444], ["O", 0.7814, 0.7387, 0.7664], ["Si", 0.6015, 0.7453, 0.8578], ["O", 0.8926, 0.3355, 0.9898], ["Si", 0.1924, 0.3022, 0.5498], ["O", 0.5487, 0.4613, 0.628], ["N", 0.6275, 0.6672, 0.6098], ["O", 0.4135, 0.8964, 0.4553], ["Si", 0.0085, 0.2478, 0.4947], ["Zr", 0.8244, 0.8061, 0.9221], ["O", 0.8025, 0.1197, 0.8199], ["O", 0.9241, 0.8498, 0.881], ["O", 0.3867, 0.0245, 0.883], ["O", 0.0835, 0.4171, 0.8007], ["Si", 0.697, 0.0313, 0.8227], ["O", 0.2265, 0.416, 0.5751], ["Zr", 0.7616, 0.334, 0.7806], ["Zr", 0.5363, 0.745, 0.7093], ["N", 0.9504, 0.2407, 0.6854], ["Si", 0.8748, 0.4503, 0.6203], ["O", 0.1327, 0.1685, 0.9768], ["Si", 0.3808, 0.3537, 0.5007], ["Zr", 0.6092, 0.3147, 0.6107], ["Si", 0.4111, 0.6546, 0.7681], ["O", 0.7238, 0.2791, 0.5615], ["O", 0.6033, 0.0535, 0.7897], ["O", 0.895, 0.8304, 0.9775], ["O", 0.6479, 0.0378, 0.8678], ["O", 0.5287, 0.8501, 0.8401], ["O", 0.9157, 0.1563, 0.6101], ["Si", 0.8678, 0.86, 0.5803], ["O", 0.7502, 0.9075, 0.8136], ["O", 0.0476, 0.9756, 0.479], ["O", 0.1238, 0.1751, 0.6354], ["Si", 0.5087, 0.5941, 0.6247], ["N", 0.8595, 0.9466, 0.7397], ["O", 0.7055, 0.0156, 0.5333], ["O", 0.5064, 0.446, 0.9154], ["Si", 0.6118, 0.0873, 0.6509], ["O", 0.6596, 0.6455, 0.9599], ["O", 0.3666, 0.5229, 0.7668], ["N", 0.974, 0.0285, 0.6769], ["O", 0.6802, 0.787, 0.8936], ["N", 0.3208, 0.8126, 0.8911], ["Si", 0.9642, 0.3848, 0.6937], ["O", 0.433, 0.3176, 0.7889], ["O", 0.8891, 0.339, 0.8251], ["O", 0.2579, 0.9659, 0.945], ["Si", 0.9302, 0.0054, 0.5], ["Si", 0.0008, 0.9009, 0.8454], ["O", 0.7626, 0.7774, 0.6661], ["O", 0.9478, 0.1872, 0.9245], ["Si", 0.5138, 0.3127, 0.8259], ["O", 0.4708, 0.2571, 0.5868], ["N", 0.8187, 0.5835, 0.6207], ["O", 0.4992, 0.1425, 0.7321], ["N", 0.6407, 0.3463, 0.7259], ["Si", 0.5151, 0.0209, 0.755], ["N", 0.6695, 0.5932, 0.6938], ["Zr", 0.4704, 0.7808, 0.488], ["O", 0.4073, 0.4581, 0.5313], ["O", 0.6913, 0.5317, 0.889], ["Si", 0.6866, 0.6448, 0.7825], ["Si", 0.2129, 0.6324, 0.4972], ["O", 0.2418, 0.3351, 0.5059], ["Zr", 0.9498, 0.1069, 0.7339], ["O", 0.3961, 0.578, 0.596]]}, "definitions": "The barrier for holes is the channel's valence edge less the insulator's, and that for electrons is the insulator's conduction edge less the channel's. By our own rule, the glass's valence edge passes over one filled level for every 20 anions, which in oxides usually puts it 0.2 to 0.7 eV under the highest, and with nitrogen can put it further. Its conduction edge passes over up to as many empty levels that are spread over fewer than ten atoms.", "run_times": ["r²SCAN and HSE06 on the channel's crystal in our DFT code (8 atoms): 28 s on 16 vCPUs (AMD EPYC).", "melt, quench and vibrations of the glass with PET-MAD, 6 runs (113 atoms): 938 to 1,040 s each on 4 vCPUs (Intel Xeon).", "r²SCAN relaxation of the glass in our DFT code, 6 runs (113 atoms): 189 to 367 s each on 16 vCPUs (AMD EPYC).", "levels of the glass in our DFT code, once with HSE06 and twice with dielectric-dependent PBE0, 6 runs (113 atoms): 261 to 456 s each on 16 vCPUs (AMD EPYC, Intel Xeon).", "melt and quench of the insulator on the channel with PET-MAD, 10 runs (257 atoms): 576 to 1,178 s each on 16 vCPUs (AMD EPYC, Intel Xeon).", "r²SCAN relaxation of the stack in our DFT code, 10 runs (257 atoms): 259 to 619 s each on 16 vCPUs (AMD EPYC, Intel Xeon)."]}